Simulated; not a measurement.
{"formula": "Ti2Rh2SbAs", "space_group": "Pm", "property": "point defect", "of": {"defect": "Te on As's site", "site": ["As", "1b", 0.6196, 0.5, 0.3692]}, "method": {"name": "HSE06 supercell at one k-point, with the atoms held where r²SCAN left them after a search in PBEsol, and corrected for its size", "program": "VASP 6.6.1, with our DFT code for the band gap and the permittivities, and pydefect 0.10.1 for the correction"}, "notes": ["Only the nearest neighbours are listed, so longer bonds may be left out."], "caution": "Some of these results are doubtful; see the notes after them.", "structure": {"cell": {"a": 10.365, "b": 4.228, "c": 10.377, "beta": 109.5}, "sites": [["Ti", "1a", 0, 0, 0], ["Ti", "1a", 0.242, 0, 0.7521], ["Ti", "1a", 0.4932, 0, 0.4865], ["Ti", "1a", 0.7484, 0, 0.2462], ["Ti", "1b", 0.1203, 0.5, 0.363], ["Ti", "1b", 0.3678, 0.5, 0.1224], ["Ti", "1b", 0.6268, 0.5, 0.8768], ["Ti", "1b", 0.8684, 0.5, 0.6208], ["Rh", "1a", 0.2417, 0, 0.9986], ["Rh", "1a", 0.4967, 0, 0.7472], ["Rh", "1a", 0.7386, 0, 0.4892], ["Rh", "1a", 0.9984, 0, 0.2416], ["Rh", "1b", 0.1186, 0.5, 0.6287], ["Rh", "1b", 0.3684, 0.5, 0.3623], ["Rh", "1b", 0.6286, 0.5, 0.1279], ["Rh", "1b", 0.8779, 0.5, 0.8781], ["Sb", "1a", 0.4963, 0, 0.9988], ["Sb", "1a", 0.7474, 0, 0.7461], ["Sb", "1a", 0.9955, 0, 0.4949], ["Sb", "1b", 0.3691, 0.5, 0.6189], ["As", "1a", 0.2455, 0, 0.2447], ["As", "1b", 0.1212, 0.5, 0.8745], ["As", "1b", 0.6196, 0.5, 0.3692], ["As", "1b", 0.8733, 0.5, 0.1222]], "relaxed_in": "r²SCAN", "starting_structure": "a calculated one from the Open Quantum Materials Database"}, "values": {"host_band_gap_eV": 1.5, "stable_charges": [1, 0], "transition_levels": [{"charges": "+1/0", "above_valence_band_eV": 1.21, "below_conduction_band_eV": 0.29}]}, "ground_state": {"method": "r²SCAN", "program": "our DFT code", "energy_above_hull_meV_per_atom": 18, "magnetic_order": "none"}, "notes_on_the_results": {"notes": ["Charges from +1 to −1 were calculated, in a supercell of 72 atoms whose images lie 10.4 Å apart. There, at one mean-value k-point, away from Γ, VASP relaxed twelve defect structures with PBEsol, and then, with r²SCAN, the best at each charge that the defect held. A relaxation stops, often at its first step in the second functional, once it is predicted to gain under 4 meV more in the first or 8 meV in the second, and that gain is counted. One that runs out of steps may have up to 50 meV left. The size correction (after Kumagai and Oba) uses a static permittivity of 25 to 26 by axis. Of three sites it is on the one that is lowest at a charge of +1, by 0.01 and 0.15 eV in PBEsol. Its other charges were started only there, and on another site its levels may differ. Of the four sites that As has, only three were calculated.", "VASP then ran HSE06 on two of the defect's structures and on the perfect cell, with the atoms held. Those are the states that were stable in r²SCAN or might become so, and the hybrid hasn't tested any other charge. The valence-band top is the perfect cell's highest level, moved by r²SCAN's step from its k-point to the true top, and the gap of 1.5 eV is HSE06's by our DFT code. These values leave out spin–orbit coupling, which narrows the ground state's gap by 0.04 eV.", "As the Fermi level rises through the gap, the defect's charge goes from +1 to 0. (+1/0) lies 1.21 eV above the valence-band top and 0.29 eV below the conduction-band bottom. No negative state was found to be stable in the gap.", "Counting from the valence-band top, the study from r²SCAN's energies, in the same gap, has (+1/0) shallow, about 0.014 eV from the conduction-band bottom by a hydrogen-like model.", "At a charge of +1, it has 4 Rh at 2.60 to 2.63 Å and 6 Ti at 3.03 to 3.08 Å, where As had 4 Rh at 2.54 to 2.58 Å and 6 Ti at 2.96 to 3.00 Å. At a charge of 0, with one unpaired electron and 68% of the atoms' spin on one Ti, it has 4 Rh at 2.60 to 2.63 Å and 6 Ti at 3.03 to 3.08 Å, where As had 4 Rh at 2.54 to 2.58 Å and 6 Ti at 2.96 to 3.00 Å.", "At a charge of 0, HSE06 leaves a force of 1.0 eV/Å, net of any in the perfect cell, on an atom, so that state might gain up to some tenths of an eV by relaxing.", "At a charge of −1 the extra electrons spread widely from each of the search's usual starting structures that settled in PBEsol, whose conduction band lies too low. So four distorted starting structures were relaxed again at a k-point where that band lies 0.30 eV higher. None gave a settled structure with those electrons localised in the gap. A DX centre isn't ruled out.", "The remaining notes are on the crystal's structure and ground state.", "Without spin–orbit coupling, a narrow gap in r²SCAN of a compound of Sb, Te, Hg or Tl can be too wide as well as too narrow."], "on_the_method": {"known_error": "Twenty donors' levels were 0.13 eV from measured ones on average, but the eight deeper than 0.1 eV were 0.3 off and the worst 1.2."}}, "run_times": {"this_property": ["Our DFT code, r²SCAN single point (24 atoms, 24 k-points): 48 s on 4 vCPUs (Intel Xeon).", "Our DFT code, HSE06 single point with band energies (24 atoms, 48 k-points, bands at 3 k-points): 10 min on 32 vCPUs (Intel Xeon).", "Our DFT code, r²SCAN single point with band energies (24 atoms, 48 k-points, bands at 4 k-points): 10 s on 16 vCPUs (AMD EPYC).", "Our DFT code, r²SCAN DFPT Γ-point phonons, permittivity and Born charges with their ground state (24 atoms, 60 k-points, further k-points of its own for the field's response): 14 min on 16 vCPUs (Intel Xeon).", "pydefect, finite-size charge corrections, 12 runs: 2 to 4 s each on 4 vCPUs, summing to 35 s.", "Its runs, timed or not, include those on the perfect crystal, and the semilocal search for the defect's structures."]}}